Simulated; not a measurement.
{"formula": "Ti6Ge2Si", "space_group": "P-62m", "property": "plasma frequency and Fermi velocity", "method": {"name": "r²SCAN", "program": "The DFT code and BoltzTraP2 26.3.1", "known_error": "In our tests on 28 metals, its plasma frequencies missed the measured ones by 13% in the median and were mostly too high, most of all in the magnets Fe and FeSn, at 1.7 and 2.6 times the measured."}, "notes": ["BoltzTraP2 interpolated the bands from 140 irreducible k-points. The sums over the Fermi surface are at 300 K, without spin–orbit coupling. The plasma frequency is Drude's, unscreened. All electrons are taken to have one mean free path λ, which isn't calculated. Correlations that make electrons heavier are left out."], "structure": {"cell": {"a": 6.886, "c": 3.518}, "sites": [["Ti", "3f", 0.2534, 0, 0], ["Ti", "3g", 0.6005, 0, 0.5], ["Ge", "2c", "1/3", "2/3", 0], ["Si", "1b", 0, 0, 0.5]], "relaxed_in": "r²SCAN", "starting_structure": "a calculated one from the Open Quantum Materials Database"}, "values": {"plasma_frequency_eV": 2.65, "rms_fermi_velocity_1e5_m_per_s": 3.09, "resistivity_times_mean_free_path_1e-16_ohm_m2": 21.9, "lowest_plasma_frequency_eV": 1.67, "highest_plasma_frequency_eV": 3.94, "resistivity_times_mean_free_path_along_best_axis_1e-16_ohm_m2": 9.59, "resistivity_times_mean_free_path_along_worst_axis_1e-16_ohm_m2": 60.7}, "ground_state": {"method": "r²SCAN", "program": "dft", "energy_above_hull_meV_per_atom": 0, "magnetic_order": "none"}, "notes_on_the_results": {"notes": ["The plasma frequency is 1.67 eV in the ab plane and 3.94 along c, with a root mean square of 2.65. On their own k-mesh, these sums have 0.45 states per eV and atom at the Fermi level.", "The resistivity times λ is 60.7 × 10⁻¹⁶ Ω m² in the ab plane and 9.59 along c, with a harmonic mean of 21.9."]}, "run_times": {"this_property": ["r²SCAN single point with band energies, 2 runs (9 atoms, 396 k-points): 19 s (bands at 56 k-points) and 34 s (bands at 140 k-points) on 4 vCPUs (AMD EPYC).", "r²SCAN single point with band energies (9 atoms, 396 k-points, bands at 320 k-points): 17 s on 16 vCPUs (AMD EPYC).", "BoltzTraP2, band interpolation and Boltzmann transport, 2 runs (9 atoms, 7 bands): 4 s (56 irreducible k-points) and 4 s (140 irreducible k-points) on 4 vCPUs (AMD EPYC).", "Together these used 8.6 vCPU-minutes."]}}